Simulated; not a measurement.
{"formula": "Rb2MnO3", "space_group": "Cmcm", "property": "phonon spectrum", "method": {"name": "harmonic phonons by finite displacements in r²SCAN+U", "program": "The DFT code for the forces and phonopy 4.13 for the interpolation, with our own scripts for the force constants and sums", "known_error": "In our tests of r²SCAN on magnetic insulators, mostly with a U, the highest optical frequency at Γ, without any longitudinal shift, was typically 1% from the measured one and at worst 35% (17 crystals), and the entropy, which lacks the spins' part, up to 22% too low (4)."}, "notes": ["The force constants are from frozen waves at 6 distinct wavevectors, on a superlattice that is at least 10 Å across.", "The LO–TO splitting is from Born charges and ε∞ found by perturbation theory with PBEsol+U, on the crystal as relaxed in PBEsol+U, with a U of 3.9 eV on Mn, so the longitudinal modes and the highest frequency are less sure than the rest.", "The optical frequencies at Γ are without the shift of the longitudinal modes.", "The sums over the modes are given whether or not the crystal survives to each temperature, and leave out anharmonicity, thermal expansion and the spins' part.", "An instability between the calculated wavevectors could be missed, as could a weak one to a uniform strain.", "The Debye temperature is that of a Debye spectrum with the same mean frequency, and can lie far from the usual one, which rests on the sound waves.", "The dispersion's lines are in the reciprocal axes of the conventional cell, and run from Γ up to the wave that doubles the primitive cell. A point with * is interpolated, which is least sure for the lowest branches, and can make a real mode imaginary. At ζ = 0 the longitudinal modes have their shift for that direction.", "Wavevectors q are in the reciprocal axes of the conventional cell.", "The remaining notes are on the crystal's structure and ground state.", "In our tests on oxides, the gap in r²SCAN with a U missed measured ones by 0.5 eV on average, and was about as often too wide as too narrow.", "r²SCAN+U can choose the wrong magnetic order, or give one to a crystal that really has none."], "values": {"has_imaginary_modes": false, "highest_frequency_cm-1": 717, "optical_frequencies_at_gamma_cm-1": [61, 73, 81, 85, 86, 88, 96, 103, 113, 114, 126, 136, 138, 152, 189, 204, 215, 249, 250, 266, 266, 378, 390, 396, 440, 479, 491, 565, 596, 609, 638, 673, 701], "highest_longitudinal_frequency_at_gamma_cm-1": 717, "frequencies_at_zone_boundary_cm-1": {"q = (1, 0, 0)": [42, 43, 62, 68, 68, 70, 76, 92, 103, 110, 110, 117, 121, 137, 138, 142, 144, 189, 201, 205, 236, 252, 260, 265, 385, 389, 396, 441, 479, 496, 565, 622, 636, 637, 672, 706], "q = (0, 0, 1/2)": [43, 43, 68, 68, 81, 81, 89, 89, 94, 94, 109, 109, 132, 132, 150, 150, 200, 200, 216, 216, 233, 233, 281, 281, 356, 356, 467, 467, 533, 533, 584, 584, 639, 639, 688, 688], "q = (1/2, 1/2, 0)": [49, 56, 60, 63, 71, 74, 82, 94, 97, 99, 99, 108, 117, 129, 132, 151, 155, 176, 203, 203, 245, 255, 268, 281, 376, 390, 396, 440, 479, 494, 565, 611, 612, 642, 703, 707], "q = (1/2, 1/2, 1/2)": [49, 49, 61, 61, 70, 70, 98, 98, 108, 108, 111, 111, 124, 124, 134, 134, 209, 209, 215, 215, 238, 238, 282, 282, 352, 352, 468, 468, 541, 541, 575, 575, 617, 617, 696, 696], "q = (1, 0, 1/2)": [61, 61, 63, 63, 76, 76, 93, 93, 98, 98, 120, 120, 128, 128, 140, 140, 201, 201, 214, 214, 227, 227, 282, 282, 367, 367, 468, 468, 548, 548, 568, 568, 614, 614, 690, 690]}, "dispersion_cm-1": {"(ζ, 0, 0)": {"ζ = 0": [0, 0, 0, 61, 73, 81, 85, 86, 96, 100, 103, 113, 114, 126, 138, 152, 186, 189, 204, 216, 249, 250, 266, 266, 378, 390, 396, 440, 479, 491, 565, 609, 638, 647, 673, 701], "ζ = 1/2*": [27, 40, 64, 70, 73, 74, 77, 89, 91, 102, 108, 112, 112, 121, 140, 144, 175, 189, 203, 211, 245, 251, 261, 265, 381, 390, 396, 440, 479, 494, 565, 614, 638, 642, 673, 704], "ζ = 1": [42, 43, 62, 68, 68, 70, 76, 92, 103, 110, 110, 117, 121, 137, 138, 142, 144, 189, 201, 205, 236, 252, 260, 265, 385, 389, 396, 441, 479, 496, 565, 622, 636, 637, 672, 706]}, "(0, ζ, 0)": {"ζ = 0": [0, 0, 0, 61, 73, 81, 85, 86, 88, 102, 103, 113, 114, 126, 136, 138, 189, 191, 204, 215, 249, 250, 266, 266, 381, 390, 396, 440, 479, 491, 565, 596, 609, 642, 701, 717], "ζ = 1/2*": [41, 47, 54, 58, 79, 80, 83, 93, 95, 99, 99, 111, 121, 122, 127, 151, 165, 176, 201, 203, 251, 254, 268, 275, 377, 389, 396, 440, 479, 493, 565, 612, 613, 640, 696, 713], "ζ = 1": [42, 43, 62, 68, 68, 70, 76, 92, 103, 110, 110, 117, 121, 137, 138, 142, 144, 189, 201, 205, 236, 252, 260, 265, 385, 389, 396, 441, 479, 496, 565, 622, 636, 637, 672, 706]}, "(0, 0, ζ)": {"ζ = 0": [0, 0, 0, 61, 73, 85, 86, 88, 94, 96, 103, 113, 114, 126, 136, 143, 152, 189, 204, 215, 249, 250, 266, 271, 378, 390, 440, 479, 491, 565, 596, 609, 616, 638, 673, 701], "ζ = 1/4*": [26, 39, 60, 63, 71, 78, 87, 91, 97, 98, 108, 115, 124, 134, 134, 153, 178, 194, 206, 217, 223, 243, 254, 312, 352, 384, 445, 478, 502, 569, 577, 602, 626, 642, 677, 698], "ζ = 1/2": [43, 43, 68, 68, 81, 81, 89, 89, 94, 94, 109, 109, 132, 132, 150, 150, 200, 200, 216, 216, 233, 233, 281, 281, 356, 356, 467, 467, 533, 533, 584, 584, 639, 639, 688, 688]}}, "density_of_states": {"bin_width_cm-1": 40, "percent_of_modes": [1, 14, 19, 11, 4, 10, 6, 2, 2, 4, 0, 6, 3, 2, 5, 5, 2, 5]}, "mean_frequency_cm-1": 272, "mean_frequency_by_element_cm-1": {"Rb": 92, "Mn": 321, "O": 376}, "debye_temperature_of_the_mean_frequency_K": 523, "widest_gap_cm-1": 25, "branch_groups": [{"branches": 34, "range_cm-1": [0, 647], "kinetic_energy_percent": {"O": 48, "Rb": 35, "Mn": 16}}, {"branches": 2, "range_cm-1": [672, 717], "kinetic_energy_percent": {"O": 78, "Mn": 22}}], "zero_point_energy_meV_per_atom": 50.7, "vibrational_free_energy_meV_per_atom": {"50 K": 50, "100 K": 46, "200 K": 30, "298 K": 5, "600 K": -112, "1000 K": -323}, "vibrational_entropy_J_per_K_mol_atoms": {"50 K": 3.8, "100 K": 10.4, "200 K": 20.8, "298 K": 28.6, "600 K": 44.3, "1000 K": 56.6}, "isochoric_heat_capacity_J_per_K_mol_atoms": {"50 K": 6.7, "100 K": 12.3, "200 K": 17.9, "298 K": 20.8, "600 K": 23.7, "1000 K": 24.5}, "isochoric_specific_heat_at_298_K_J_per_g_K": 0.455, "mean_on_site_force_constant_N_per_m": {"Rb": 49, "Mn": 450, "O": 172}, "rms_displacement_along_one_axis_at_298_K_Å": {"Rb": 0.126, "Mn": 0.08, "O": 0.12}, "rms_displacement_along_one_axis_at_0_K_Å": {"Rb": 0.05, "Mn": 0.039, "O": 0.066}, "rms_displacement_by_axis_at_298_K_Å": {"Rb": {"a": 0.124, "b": 0.119, "c": 0.133}, "Mn": {"a": 0.086, "b": 0.082, "c": 0.07}, "O": {"a": 0.132, "b": 0.12, "c": 0.107}}}, "structure": {"cell": {"a": 10.313, "b": 7.196, "c": 5.425}, "sites": [["Rb", "8g", 0.1621, 0.1481, 0.25], ["Mn", "4c", 0, 0.5642, 0.25], ["O", "4c", 0, 0.8085, 0.25], ["O", "8e", 0.3799, 0, 0]], "relaxed_in": "r²SCAN+U (U = 1.7 eV on Mn)", "starting_structure": "a calculated one from the Alexandria database"}, "ground_state": {"method": "r²SCAN+U", "program": "dft", "energy_above_hull_meV_per_atom": 39, "magnetic_order": "antiferromagnetic"}, "notes_on_the_results": {"notes": ["The zone's boundary is listed only where a wave doubles the cell. The softest mode there has 99% of its kinetic energy on Rb, and moves the atoms mostly along c. Rb moves furthest.", "The forces are those of its calculated antiferromagnetic order at 0 K."]}, "run_times": {"this_property": ["r²SCAN+U single point (12 atoms, 192 k-points, spin-polarised): 2.2 min on 4 vCPUs (Intel Xeon).", "r²SCAN+U single point, 48 runs (spin-polarised): from 27 s (12 atoms, 192 k-points) to 2.0 min (24 atoms, 96 k-points) on 16 vCPUs, summing to 52 min.", "PBEsol+U single point, 2 runs (12 atoms, spin-polarised): 21 s (75 k-points) and 48 s (192 k-points) on 4 vCPUs (Intel Xeon).", "PBEsol+U relaxation (12 atoms, 75 k-points, spin-polarised, 6 steps): 40 s on 4 vCPUs (Intel Xeon).", "PBEsol+U single point with band energies (12 atoms, 192 k-points, bands at 72 k-points, spin-polarised): 26 s on 16 vCPUs (Intel Xeon).", "PBEsol+U single point with band energies, 3 runs (12 atoms, 192 k-points, spin-polarised): from 44 s (bands at 10 k-points) to 65 s (bands at 40 k-points) on 4 vCPUs (Intel Xeon), summing to 2.6 min.", "PBEsol+U DFPT permittivity and Born charges with their ground state (12 atoms, 120 k-points, further k-points of its own for the field's response, spin-polarised): 62 s on 16 vCPUs (Intel Xeon).", "phonopy, phonon spectrum and thermal properties from given force constants (12 atoms): 3 s on 4 vCPUs (AMD EPYC).", "phonopy, phonon density of states from given force constants (12 atoms): 2 s on 4 vCPUs (AMD EPYC).", "phonopy, phonon dispersion from given force constants (12 atoms): 2 s on 4 vCPUs (AMD EPYC).", "Together these used 15 vCPU-hours."]}}